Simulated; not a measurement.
{"formula": "W3MoSe8", "space_group": "P-6m2", "property": "large polarons", "method": {"name": "r²SCAN+rVV10, by Fröhlich's model and Feynman's solution of it, from the band masses, the Born charges and the vibrations at Γ, with the response to a field in r²SCAN", "program": "dft", "known_error": "In our tests on six simple semiconductors and halides, the electrons' coupling lay within 20% of the value that follows from measurements in five (listed by Devreese, arXiv:cond-mat/0004497) and was half of it in CuCl (whose measured phonon we took from memory), and holes, edges of d or f bands and compounds of Pb, Bi or Po weren't tested."}, "notes": ["Spin–orbit coupling is left out. Where an edge is made of the levels of W or Se, other than s levels, it can change that carrier's mass severalfold, and the other values change with the mass.", "Masses are in electron masses, at the polar phonons' energy from each band edge, and α is the Fröhlich coupling. The model leaves out short-range forces, which can trap a carrier whatever its α.", "Here k is in the reciprocal vectors of the cell that is given."], "caution": "Some of these results are doubtful; see the notes after them.", "values": {"electron_frohlich_coupling": null, "electron_polaron_binding_meV": null, "electron_polaron_mass_m_e": null, "hole_frohlich_coupling": 0.023, "hole_polaron_binding_meV": 0.76, "hole_polaron_mass_m_e": 1.0, "mean_longitudinal_polar_phonon_meV": 34}, "structure": {"cell": {"a": 3.301, "c": 26.27}, "sites": [["W", "1a", 0, 0, 0], ["W", "2h", "1/3", "2/3", 0.2502], ["Mo", "1b", 0, 0, 0.5], ["Se", "2g", 0, 0, 0.1868], ["Se", "2g", 0, 0, 0.3136], ["Se", "2h", "1/3", "2/3", 0.0634], ["Se", "2h", "1/3", "2/3", 0.4369]], "relaxed_in": "r²SCAN+rVV10", "starting_structure": "a calculated one from the Alexandria database"}, "ground_state": {"method": "r²SCAN+rVV10", "program": "dft", "energy_above_hull_meV_per_atom": 1, "magnetic_order": "none"}, "notes_on_the_results": {"notes": ["ε∞ is 12.00 and ε₀ is 12.2, and 1/ε∞ − 1/ε₀, as a mean over directions, is 0.00115. The longitudinal polar modes that screen most lie between 31 and 38 meV.", "Electrons, at a point near k = (0.18, 0.18, 0): the conductivity mass is 0.63, and α uses ⟨√m⟩² = 0.60. Summed over the polar modes, α is 0.02, and with a mean phonon of 34 meV the length √(ħ/2mω) is 13.8 Å. The polaron is bound by 0.60 meV, and its mass is 0.63. None of these numbers for the electrons counts as a value, since in r²SCAN+rVV10 another valley at K, or a flat stretch of the band, lies within 0.05 eV of their edge, and the model leaves that out.", "Holes, at Γ: the conductivity mass is 1.0, and α uses ⟨√m⟩² = 0.94. Summed over the polar modes, α is 0.02, and with a mean phonon of 34 meV the length √(ħ/2mω) is 10.9 Å. The polaron is bound by 0.76 meV, and its mass is 1.0.", "Each band within 0.12 eV of an edge is calculated out to 0.4 Å⁻¹ from it, and interpolated smoothly between the calculated directions. The conductivity mass is from the carriers' mean squared speed in those bands, by Boltzmann's weights. Their kT is set to two fifths of the phonons' energy, so that a parabolic band's current would be carried at that energy.", "For the coupling and the range of masses, a band is taken as a parabola in each direction, which understates α and the polaron's mass where it flattens further out. Where it doesn't reach the phonons' energy, the parabola is fitted where it comes nearest to that, and is rough. In the coupling, a split-off band counts by its Boltzmann factor at 300 K, or is left out if it's over 0.04 eV away and flat in some direction. A polaron's mass is the conductivity mass times the factor that Feynman's whole solution gives for the ellipsoid that best fits its band.", "The lowest vibration at Γ, at 15 cm⁻¹, is too near zero to tell whether the crystal would distort.", "With so narrow a calculated gap, ε∞ and a light band's mass can be far off, and the polarons' values with them.", "The remaining notes are on the crystal's structure and ground state.", "The crystal's relaxation began in space group P3m1 with 12 atoms in the primitive cell, and ended within 0.03 Å of the higher symmetry of space group P-6m2.", "At its size, the gap in r²SCAN+rVV10 is typically 20 to 40% too narrow, by our tests, and can be under half the real one."]}, "run_times": {"this_property": ["r²SCAN+rVV10 finite-difference Γ-point phonons with their ground state (12 atoms, 200 k-points): 2.4 min on 16 vCPUs (AMD EPYC).", "r²SCAN DFPT permittivity and Born charges with their ground state (12 atoms, 200 k-points, 200-point k-mesh for the density and further k-points of its own for the field's response): 64 s on 16 vCPUs (AMD EPYC).", "r²SCAN+rVV10 single point with band energies (12 atoms, 49 k-points, bands at 99 k-points): 12 s on 16 vCPUs (AMD EPYC).", "r²SCAN+rVV10 single point with band energies, 3 runs (12 atoms, 49 k-points): from 10 s (bands at 5 k-points) to 19 s (bands at 42 k-points) on 4 vCPUs (AMD EPYC), summing to 40 s.", "Together these used 62 vCPU-minutes."]}}